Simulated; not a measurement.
{"formula": "CdRhF5", "space_group": "C2/c", "property": "Bader charges", "method": {"name": "r²SCAN, with Bader's analysis of the density", "program": "our DFT code", "known_error": "In our tests on over 100 crystals, our DFT code's and VASP's mean charges of an element differed by 0.01 e in the median, and by about 0.3 e at most, in perchlorates, where our DFT code's match a calculation with all the electrons."}, "notes": ["Sites are numbered by element in the order of the structure's list, and are given only where an element's atoms differ by 0.05 e or more.", "A Bader charge is not an oxidation state: in a salt it's usually smaller, and in an alloy it also counts how the atoms share the space.", "Our own script averages the atoms' charges, and gives any maximum of the density on a bond between two like atoms of a non-metal or metalloid to those atoms.", "The remaining notes are on the crystal's structure and ground state.", "In our tests on compounds of Rh, Ir, Pd, Pt or Au with oxygen or a halogen, the gap in r²SCAN was typically 30 to 50% narrower than HSE06's, which may itself be too wide."], "values": {"mean_charges_e": {"Cd": 1.58, "Rh": 1.72, "F": -0.66}, "charges_of_unlike_sites_e": {"F1": -0.61, "F2": -0.67, "F3": -0.67}, "mean_basin_volumes_Å3": {"Cd": 14.0, "Rh": 12.4, "F": 14.6}}, "structure": {"cell": {"a": 8.904, "b": 6.528, "c": 7.538, "beta": 113.87}, "sites": [["Cd", "4e", 0, 0.4622, 0.25], ["Rh", "4a", 0, 0, 0], ["F", "4e", 0, 0.0958, 0.25], ["F", "8f", 0.0297, 0.299, 0.9793], ["F", "8f", 0.2365, 0.0543, 0.6305]], "relaxed_in": "r²SCAN", "starting_structure": "a calculated one from the Alexandria database"}, "ground_state": {"method": "r²SCAN", "program": "our DFT code", "energy_above_hull_meV_per_atom": 51, "magnetic_order": "none"}, "run_times": {"this_property": ["Our DFT code, r²SCAN single point with Bader charges (14 atoms, 196 k-points): 37 s on 4 vCPUs (Intel Xeon)."]}}